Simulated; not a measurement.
{"formula": "K3Zn2F7", "space_group": "I4/mmm", "property": "point defect", "of": {"defect": "Li on Zn's site"}, "method": {"name": "DD-RSH-CAM supercell at one k-point, with the atoms held where r²SCAN left them after a search in PBEsol, and corrected for its size", "program": "VASP 6.6.1, with our DFT code for the band gap and the permittivities, and pydefect 0.10.1 for the correction", "known_error": "Four deep acceptors' levels were 0.4 to 1.2 eV deeper than measured."}, "notes": ["Charges from +1 to −1 were calculated, in a supercell of 108 atoms whose images lie 12.1 Å apart. There, at one mean-value k-point, away from Γ, VASP relaxed eight defect structures with PBEsol, and then, with r²SCAN, the best at each charge that the defect held. A relaxation stops, often at its first step in the second functional, once it is predicted to gain under 4 meV more in the first or 8 meV in the second, and that gain is counted. One that runs out of steps may have up to 50 meV left. The size correction (after Kumagai and Oba) uses a static permittivity of 5.9 to 8.2 by axis.", "Only the nearest neighbours are listed, so longer bonds may be left out.", "In our tests on seven alkali halides, DD-RSH-CAM's gap was within 0.45 eV of the measured one in five, and 0.8 and 1.3 eV too wide in the two fluorides. So this gap may be too wide, and levels may lie nearer one edge or both than is given.", "The remaining notes are on the crystal's structure and ground state.", "The gap of a halide in r²SCAN is typically 25 to 35% too narrow, by our tests."], "structure": {"cell": {"a": 4.05, "c": 21.085}, "sites": [["K", "2a", 0, 0, 0], ["K", "4e", 0, 0, 0.1844], ["Zn", "4e", 0, 0, 0.4035], ["F", "2b", 0, 0, 0.5], ["F", "4e", 0, 0, 0.3083], ["F", "8g", 0, 0.5, 0.0949]], "relaxed_in": "r²SCAN", "starting_structure": "a measured one from the Crystallography Open Database"}, "values": {"host_band_gap_eV": 11.25, "stable_charges": [0, -1], "further_charges_may_be_stable": true, "transition_levels": [{"charges": "0/-1", "above_valence_band_eV": 2.31, "below_conduction_band_eV": 8.94}]}, "ground_state": {"method": "r²SCAN", "program": "our DFT code", "energy_above_hull_meV_per_atom": 0, "magnetic_order": "none"}, "notes_on_the_results": {"notes": ["VASP then ran DD-RSH-CAM on three of the defect's structures and on the perfect cell, with the atoms held. Those are the states that were stable in r²SCAN or might become so, and the hybrid hasn't tested any other charge. The valence-band top is the perfect cell's highest level, moved by r²SCAN's step from its k-point to the true top, and the gap of 11.2 eV is DD-RSH-CAM's by our DFT code. DD-RSH-CAM's share of exact exchange falls from 100% at short range to 46% at long range, which is the inverse of the crystal's electronic permittivity, and is half way between at 0.3 Å.", "As the Fermi level rises through the gap, the defect's charge goes from 0 to −1. (0/−1) lies 2.31 eV above the valence-band top and 8.94 eV below the conduction-band bottom. No positive state was found to be stable in the gap (but no starting structure put a second hole into the first one's distortion).", "Counting from the valence-band top, the study from r²SCAN's energies, in HSE06's gap of 6.6 eV, has (0/−1) at 1.64 eV. That puts (0/−1) 4.99 eV below HSE06's conduction-band bottom. That study's energy at a charge of 0 isn't plain r²SCAN's, whose self-interaction tends to spread a carrier. The trapped hole's energy is taken from its orbital, as calculated in the same structure without that carrier.", "At a charge of −1, it has 6 F at 2.03 to 2.10 Å, where Zn had 6 F at 2.01 to 2.04 Å. At a charge of 0, with one unpaired electron and 69% of the atoms' spin on one Zn and one F, it has 5 F at 1.90 to 2.06 Å, where Zn had 6 F at 2.01 to 2.04 Å (of which 1 F is now 2.47 Å away).", "With self-interaction taken out, the study in r²SCAN traps a hole 1.64 eV from the valence-band top, at a charge of 0. Methods can differ by half an eV or more on such a carrier, even on one structure."]}, "run_times": {"this_property": ["Our DFT code, r²SCAN DFPT permittivity and Born charges with their ground state (12 atoms, 64 k-points, further k-points of its own for the field's response): 8 s on 16 vCPUs (AMD EPYC).", "Our DFT code, RPA@r²SCAN dielectric matrix at one q-point with its ground state (12 atoms, 9 k-points, 721 empty bands, 150 eV screening cutoff): 12 s on 16 vCPUs (AMD EPYC).", "Our DFT code, DD-RSH-CAM single point (12 atoms, 49 k-points): 21 s on 16 vCPUs (AMD EPYC).", "Our DFT code, DD-RSH-CAM's screened stand-in single point with band energies (12 atoms, 49 k-points, bands at 2 k-points): 32 s on 16 vCPUs (AMD EPYC).", "Our DFT code, r²SCAN single point (12 atoms, 64 k-points): 5 s on 4 vCPUs (Intel Xeon 6975P-C).", "Our DFT code, HSE06 single point with band energies (12 atoms, 49 k-points, bands at 2 k-points): 28 s on 16 vCPUs (AMD EPYC).", "Our DFT code, r²SCAN single point with band energies (12 atoms, 147 k-points, bands at 4 k-points): 5 s on 4 vCPUs (Intel Xeon 6975P-C).", "Our DFT code, r²SCAN DFPT Γ-point phonons, permittivity and Born charges with their ground state (12 atoms, 64 k-points, further k-points of its own for the field's response): 53 s on 4 vCPUs (Intel Xeon 6975P-C).", "pydefect, finite-size charge corrections, 14 runs: 2 to 4 s each on 4 vCPUs (AMD EPYC), summing to 41 s.", "Its runs, timed or not, include those on the perfect crystal, and the semilocal search for the defect's structures."]}}